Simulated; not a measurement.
{"formula": "Sr3MgZn", "space_group": "Cmcm", "property": "Bader charges", "method": {"name": "r²SCAN, with Bader's analysis of the density", "program": "our DFT code", "known_error": "In our tests on over 100 crystals, our DFT code's and VASP's mean charges of an element differed by 0.01 e in the median, and by about 0.3 e at most, in perchlorates, where our DFT code's match a calculation with all the electrons."}, "notes": ["Sites are numbered by element in the order of the structure's list, and are given only where an element's atoms differ by 0.05 e or more.", "A Bader charge is not an oxidation state: in a salt it's usually smaller, and in an alloy it also counts how the atoms share the space.", "Our own script averages the atoms' charges, and gives any maximum of the density on a bond between two like atoms of a non-metal or metalloid to those atoms.", "Electrons between the atoms, as in an electride, count as an atom's unless the density has a maximum there."], "structure": {"cell": {"a": 5.765, "b": 22.575, "c": 5.765}, "sites": [["Sr", "4c", 0, 0.0728, 0.25], ["Sr", "4c", 0, 0.2497, 0.25], ["Sr", "4c", 0, 0.4261, 0.25], ["Mg", "4c", 0, 0.8397, 0.25], ["Zn", "4c", 0, 0.6602, 0.25]], "relaxed_in": "r²SCAN", "starting_structure": "a calculated one from the Alexandria database"}, "values": {"mean_charges_e": {"Sr": 1.03, "Mg": -1.37, "Zn": -1.7}, "charges_of_unlike_sites_e": {"Sr1": 0.99, "Sr2": 1.17, "Sr3": 0.91}, "mean_basin_volumes_Å3": {"Sr": 29.1, "Mg": 50.6, "Zn": 49.6}}, "ground_state": {"method": "r²SCAN", "program": "our DFT code", "energy_above_hull_meV_per_atom": 59, "magnetic_order": "none"}, "run_times": {"this_property": ["Our DFT code, r²SCAN single point with Bader charges (10 atoms, 280 k-points): 12 s on 16 vCPUs (AMD EPYC)."]}}